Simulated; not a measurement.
{"formula": "Ba3Ta2Se9", "space_group": "P2_1/c", "property": "relaxed structure and ground state", "method": {"name": "PBE", "program": "dft", "in_general": "The crystal is relaxed with density functional theory in a plane-wave PAW code, using PBE, a GGA functional, with spin. DFT starts from a learned potential's guess (PET-MAD or PET-OMat) where that lies near the starting structure, and from the starting structure too where the guess goes far. A few collinear magnetic orders are tried wherever a moment survives, and the relaxation keeps the starting symmetry unless such an order lowers it. All this is at 0 K, for perfectly ordered crystals, without zero-point energy, spin–orbit coupling, a Hubbard U or long-range dispersion forces."}, "values": {"volume_Å3_per_atom": 29.79, "density_g_per_cm3": 5.91, "formation_energy_eV_per_atom": -1.298, "band_gap_eV": 1.3, "least_direct_gap_eV": 1.3, "magnetic_order": "none"}, "structure": {"cell": {"a": 7.431, "b": 12.673, "c": 17.845, "beta": 96.94}, "sites": [["Ba", "4e", 0.2334, 0.094, 0.081], ["Ba", "4e", 0.2489, 0.0484, 0.4169], ["Ba", "4e", 0.2653, 0.7545, 0.7466], ["Ta", "4e", 0.2096, 0.0672, 0.8486], ["Ta", "4e", 0.2726, 0.0666, 0.6535], ["Se", "4e", -0.0109, 0.0251, 0.2531], ["Se", "4e", 0.0265, 0.6417, 0.5837], ["Se", "4e", -0.0011, 0.1902, 0.6184], ["Se", "4e", 0.1935, 0.5854, 0.0727], ["Se", "4e", 0.2224, 0.2297, 0.7497], ["Se", "4e", 0.3255, 0.5703, 0.4347], ["Se", "4e", 0.4378, 0.2202, 0.8761], ["Se", "4e", 0.5037, 0.5035, 0.2552], ["Se", "4e", 0.4742, 0.1634, 0.5784]], "relaxed_in": "PBE", "starting_structure": "a measured one from the Crystallography Open Database", "before_relaxation": {"space_group": "P2_1/c", "cell": {"a": 7.358, "b": 12.374, "c": 17.593, "beta": 97.36}, "sites": [["Ba", "4e", 0.2377, 0.0887, 0.084], ["Ba", "4e", 0.2449, 0.0703, 0.4203], ["Ba", "4e", 0.246, 0.7416, 0.7472], ["Ta", "4e", 0.2196, 0.0565, 0.8505], ["Ta", "4e", 0.2747, 0.0656, 0.6539], ["Se", "4e", 0.0017, 0.025, 0.2511], ["Se", "4e", 0.0022, 0.6521, 0.582], ["Se", "4e", 0.0106, 0.1902, 0.6153], ["Se", "4e", 0.2022, 0.5868, 0.0711], ["Se", "4e", 0.256, 0.2295, 0.7588], ["Se", "4e", 0.3127, 0.5838, 0.4398], ["Se", "4e", 0.4675, 0.2045, 0.8821], ["Se", "4e", 0.4916, 0.5177, 0.2596], ["Se", "4e", 0.4952, 0.1578, 0.585]]}}, "measured": ["Measured at an unlisted temperature: a = 7.358 Å, b = 12.374 Å, c = 17.593 Å and β = 97.36° (Chung and Lee, Inorganic Chemistry, 2013; COD 4337480). The relaxed volume is 5.0% larger. In the measured cell, the relaxed fractional coordinates put the farthest atom 0.30 Å from its measured place. One Se atom's nearest Se in the measured crystal lies at 2.95 Å, and in the relaxed one those two lie 2.75 Å apart. Either the calculation or the measurement may be at fault, since published coordinates are often much less sure than the cell."], "notes_on_the_results": {"notes": ["Relaxed Ba₃Ta₂Se₉: space group P2_1/c, 56 atoms in the primitive cell, 29.79 Å³ per atom, 5.91 g/cm³", "Neighbours: Ba1 has 10 Se at 3.34 to 4.14 Å and 2 Ta at 4.14 and 4.19 Å [1 more Se at 4.42 Å]. Ba2 has 10 Se at 3.32 to 4.15 Å [1 more Se at 4.43 Å]. Ba3 has 12 Se at 3.32 to 4.10 Å [distorted BaSe₁₂ anticuboctahedron]. Ta1 and Ta2 have 6 Se at 2.41 to 3.04 Å [TaSe₆ octahedron, uneven bonds, angles 59 to 105°]. Se1 has 2 Ta at 2.49 and 2.95 Å (82° apart) and 4 Ba (2 at 3.32 to 3.37 and 2 at 3.85 to 4.10 Å). Se2 has 1 Ta at 2.44 Å and 3 Ba (1 at 3.36, 1 at 3.37 and 1 at 3.52 Å). Se3 has 1 Ta at 2.58 Å, 1 Se at 2.75 Å (Ta–Se–Se 62°) and 3 Ba (1 at 3.35, 1 at 3.39 and 1 at 3.56 Å). Se4 has 1 Ta at 2.43 Å and 4 Ba (3 at 3.32 to 3.69 and 1 at 4.15 Å). Se5 has 2 Se at 2.61 and 2.75 Å, 2 Ta at 2.72 and 2.74 Å and 3 Ba (1 at 3.65, 1 at 3.76 and 1 at 3.81 Å). Se6 has 1 Ta at 2.41 Å and 4 Ba (2 at 3.34 to 3.47 and 2 at 4.00 to 4.14 Å). Se7 has 1 Ta at 2.58 Å, 1 Se at 2.61 Å (Ta–Se–Se 63°) and 2 Ba at 3.32 and 3.37 Å. Se8 has 2 Ta at 2.51 and 3.04 Å (79° apart) and 4 Ba at 3.51 to 3.81 Å. Se9 has 1 Ta at 2.46 Å and 4 Ba at 3.38 to 3.66 Å. The shortest Ta–Ta distance is 3.57 Å.", "DFT ends in this structure both from the starting structure and from a learned potential's guess.", "Formation energy: −1.298 eV per atom, from bcc Ba (space group Im-3m), bcc Ta (space group Im-3m) and trigonal Se (space group P3_121).", "Magnetism: no moments survive from a start with parallel spins.", "Band gap (PBE): 1.30 eV, direct, at Γ."]}, "run_times": {"this_calculation": ["The learned potential PET-MAD, first guess at the structure, which DFT may not use (56 atoms): 14 s on 4 vCPUs (AMD EPYC).", "PBE single point, 3 runs (56 atoms): from 47 s (6 k-points, spin-polarised) to 78 s (30 k-points) on 16 vCPUs (Intel Xeon), summing to 2.9 min.", "PBE relaxation, 2 runs (56 atoms): 38 s (6 k-points, 10 steps) and 76 s (4 k-points, 9 steps) on 16 vCPUs.", "PBE single point with band energies, 3 runs (56 atoms, 6 k-points): from 31 s (bands at 17 k-points) to 63 s (bands at 32 k-points) on 16 vCPUs, summing to 2.3 min.", "Together these used 1.9 vCPU-hours."]}}